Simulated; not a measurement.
{"formula": "Sc6ON2", "space_group": "C2/m", "property": "electric field gradients and quadrupole couplings", "method": {"name": "r²SCAN", "program": "dft", "known_error": "In our tests on 74 crystals, none a known magnet or with a U, 83 quadrupole couplings lay typically 10% from the measured ones, but small ones can be far off, and in four salts with nearly degenerate d orbitals Fe's Mössbauer splittings were mostly 1.6 to 3 times too large."}, "notes": ["The gradients are for atoms at rest. Vzz is the tensor's principal value of largest size. A coupling is the size of eQVzz/h, for the isotope's tabulated quadrupole moment Q (Stone, IAEA, INDC(NDS)-0833, 2021). A site's number counts its element's sites in the structure's order.", "The gradients are those of the magnetic state, whose order, uneven filling of the orbitals or slight distortion can give a site a gradient or an asymmetry that the structure's symmetry forbids. Where it makes a site's atoms differ, the largest is given. An NQR line leaves out the hyperfine field of that order, which would split it."], "caution": "Some of these results are doubtful; see the notes after them.", "values": {"sites": {"Sc1": {"Vzz_1e21_V_per_m2": 2.71, "asymmetry": 0.08, "Vzz_axis": "towards a neighbouring O", "isotope": "45Sc", "quadrupole_coupling_size_MHz": 14.4, "highest_NQR_line_MHz": 3.09}, "Sc2": {"Vzz_1e21_V_per_m2": 0.33, "asymmetry": 0.95, "Vzz_axis": "along b", "isotope": "45Sc", "quadrupole_coupling_size_MHz": 1.77, "highest_NQR_line_MHz": 0.343}, "Sc3": {"Vzz_1e21_V_per_m2": -2.7, "asymmetry": 0.14, "Vzz_axis": "towards a neighbouring N", "isotope": "45Sc", "quadrupole_coupling_size_MHz": 14.4, "highest_NQR_line_MHz": 3.08}, "O": {"Vzz_1e21_V_per_m2": -0.42, "asymmetry": 0.86, "isotope": "17O", "quadrupole_coupling_size_MHz": 0.257, "highest_NQR_line_MHz": 0.069}, "N": {"Vzz_1e21_V_per_m2": 0.54, "asymmetry": 0.46, "isotope": "14N", "quadrupole_coupling_size_MHz": 0.269, "highest_NQR_line_MHz": 0.233}}}, "structure": {"cell": {"a": 14.039, "b": 3.216, "c": 6.475, "beta": 103.8}, "sites": [["Sc", "4i", 0.1636, 0, 0.0952], ["Sc", "4i", 0.1702, 0, 0.5712], ["Sc", "4i", 0.4956, 0, 0.7568], ["O", "2a", 0, 0, 0], ["N", "4i", 0.3341, 0, 0.6685]], "relaxed_in": "r²SCAN", "starting_structure": "a calculated one from the Alexandria database"}, "ground_state": {"method": "r²SCAN", "program": "dft", "energy_above_hull_meV_per_atom": 95, "magnetic_order": "antiferromagnetic"}, "notes_on_the_results": {"notes": ["At O and N, a coarser mesh of k-points may change the gradient by up to a quarter, or by 0.04 × 10²¹ V/m² where it is small.", "Where the asymmetry is near 1, Vzz's sign and axis say little.", "The remaining notes are on the crystal's structure and ground state.", "Only some starts reach its moments, and DFT often gives such a metal moments that the real one lacks, so this one's may not be real."]}, "run_times": {"this_property": ["r²SCAN single point with electric field gradients, 2 runs (9 atoms, spin-polarised): 3.4 min (1,440 k-points) and 6.8 min (3,000 k-points) on 16 vCPUs (AMD EPYC)."]}}